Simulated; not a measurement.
{"material": "amorphous Si oxynitride with 42% N", "nominal_atomic_percent": {"N": 26.17, "O": 36.14, "Si": 37.69}, "how_its_cells_were_made": "The learned potential PET-MAD-S 1.6 cooled 6 melts of about 100 atoms (starting temperature 3800 to 4300 K) at 83 to 95 K/ps, with its pressure corrected to DFT's, to 45% of their starting temperature, and then to 300 K in a few ps. VASP, in r²SCAN+rVV10 without spin, then relaxed each glass's atoms and volume at 0 K. Springs kept the hot anions from pairing. So fast a quench leaves more disorder than a real glass has, and the composition may really crystallise or unmix.", "cell": "Number 1 of 6. One cell's values scatter about the glass's.", "atoms_in_the_cell": {"N": 26, "O": 35, "Si": 37}, "structure": {"method": "A learned potential's quench, last relaxed in r²SCAN+rVV10 by our DFT code.", "cubic_cell_side_angstrom": 10.726, "positions_angstrom": {"N": [[6.43, 1.89, 6.75], [2.99, 4.58, 0.65], [4.56, 8.18, 8.56], [9.78, 0.6, 5.07], [8.7, 10.16, 10.63], [8.49, 0.83, 2.46], [3.75, 2.55, 6.74], [7.23, 3.58, 8.88], [9.05, 2.96, 6.98], [8.88, 3.83, 1.88], [7.18, 1.87, 0.61], [2.77, 3.82, 8.49], [10.38, 7.85, 10.35], [4.4, 2.93, 2.11], [5.9, 4.29, 0.09], [7.86, 7.69, 1.23], [4.17, 9.44, 3.99], [2.28, 4.59, 5.31], [8.69, 5.45, 10.37], [4.65, 1.39, 4.4], [6.67, 10.02, 8.37], [5.1, 1.84, 9.25], [4.7, 0.09, 7.09], [1.74, 3.14, 2.82], [4.52, 5.44, 6.91], [3.77, 6.9, 4.36]], "O": [[2.48, 1.07, 8.75], [3.0, 0.6, 2.47], [1.24, 5.7, 9.52], [9.6, 9.58, 8.47], [1.86, 5.78, 2.87], [1.19, 6.99, 5.24], [8.38, 9.08, 3.66], [5.47, 8.34, 6.16], [0.45, 9.32, 5.96], [5.02, 5.61, 2.24], [2.35, 7.9, 10.26], [8.42, 6.26, 3.62], [6.19, 6.2, 4.65], [0.44, 4.4, 0.81], [5.03, 3.96, 4.7], [4.93, 8.01, 0.49], [2.92, 8.51, 6.37], [10.0, 6.31, 1.8], [2.33, 1.75, 0.44], [1.0, 7.71, 7.93], [6.83, 2.85, 3.31], [6.44, 6.27, 8.85], [6.42, 10.03, 1.27], [8.26, 1.19, 8.77], [10.68, 1.37, 7.71], [0.03, 9.98, 3.31], [2.06, 0.34, 4.81], [3.91, 5.95, 9.48], [0.62, 2.59, 5.45], [7.06, 4.57, 6.34], [10.5, 4.57, 3.95], [9.85, 2.95, 9.9], [3.52, 10.11, 10.4], [0.82, 10.38, 10.28], [6.17, 7.83, 2.87]], "Si": [[5.16, 6.59, 3.48], [6.28, 8.44, 1.24], [8.23, 10.29, 8.95], [3.48, 0.16, 3.94], [0.58, 10.43, 4.8], [7.94, 7.68, 2.99], [10.12, 1.86, 6.19], [4.08, 8.4, 5.21], [4.62, 4.4, 1.22], [2.67, 4.95, 9.73], [9.51, 2.22, 8.49], [2.85, 2.1, 1.96], [2.27, 0.43, 10.21], [2.29, 6.1, 4.44], [5.7, 5.07, 5.68], [9.44, 5.18, 2.89], [6.28, 2.74, 10.12], [3.52, 2.26, 8.42], [4.88, 6.47, 8.31], [3.83, 8.55, 10.09], [3.23, 4.18, 6.76], [5.32, 9.27, 7.49], [7.1, 5.06, 9.72], [10.19, 9.53, 10.04], [1.12, 3.65, 4.38], [5.94, 0.85, 8.06], [1.37, 8.11, 6.41], [9.65, 4.11, 0.3], [4.86, 1.48, 6.06], [7.87, 2.46, 2.13], [7.72, 0.27, 1.01], [7.39, 3.24, 7.18], [9.21, 6.89, 0.48], [1.06, 7.29, 9.5], [9.22, 10.55, 3.62], [5.23, 2.75, 3.59], [1.71, 4.55, 1.79]]}}, "density": {"method": "The volume that VASP's r²SCAN+rVV10 gave after the learned potential's quench.", "known_error": "It was 4% from the measured density (root mean square) in 45 oxide glasses and dense films.", "g_per_cm3": 2.64}, "thermal_conductivity": {"method": "Calculated by the harmonic theory of Allen and Feldman, in r²SCAN+rVV10 without spin, by our plane-wave PAW DFT code. That relaxed the cell's atoms again at its volume, to 0.003 eV/Å, and found its force constants by perturbation theory, at 500 eV and Γ. They were interpolated to 4×4×4 wavevectors, with the long-ranged forces of the Born charges. A mode's diffusivity sums its couplings to the others by the heat flux, and we gave that sum's delta function a Gaussian's standard deviation of 1.7 meV, which is four spacings of the lower half of the modes. The modes have Bose–Einstein statistics, and the structure is frozen at every temperature. Anharmonicity, the long free paths of sound waves, any electrons' heat and a film's interfaces are left out.", "known_error": "It usually reads low, and it failed its check on films. For about 55 bulk oxide glasses at room temperature, it gave a median 0.8 of the measured value, and 0.65 to 1.1 for eight in ten. About a quarter of those were measured as diffusivities, which we multiplied by our own heat capacities. For 19 oxide and nitride films the median was 0.8 too, but that range was 0.5 to 1.6, and it predicted the changes between one laboratory's films no better than assuming none. In–Zn and In–Ga–Zn oxides read 0.45 to 0.75, and no oxide of Hf or Zr could be checked. Other temperatures are nearly unchecked, and the cold values can be much lower still, as Si₃N₄'s was at 100 K.", "at_300_k_w_per_m_k": 1.12, "along_x_y_and_z_at_300_k_w_per_m_k": [1.02, 1.18, 1.15], "by_temperature_w_per_m_k": {"100 K": 0.45, "150 K": 0.696, "200 K": 0.879, "250 K": 1.01, "300 K": 1.12, "400 K": 1.26, "500 K": 1.34, "600 K": 1.4}}, "dielectric_response": {"method": "Perturbation theory in r²SCAN+rVV10 by our DFT code, on a shifted 2×2×2 mesh, with the ions' part from the harmonic modes at Γ. One soft mode can dominate that part in a cell.", "known_error": "These weren't themselves checked against measurements. In 356 oxide cells both constants were a median 2% above those of a method in VASP, whose static constant erred by about 25% against measured oxides. That one was 1.6 to 1.8 times too high for five of nine films with much La or Zr, and only 0.4 to 0.6 of the four highest measured constants, those of Nb₂O₅, SrTa₂O₆, LaLuO₃ and a bismuth borate.", "electronic_dielectric_constant": 2.9, "static_dielectric_constant": 5.55, "mean_born_charges_e": {"N": -2.14, "O": -1.81, "Si": 3.21}}, "run_times": ["r²SCAN+rVV10 relaxation, perturbation theory with a field and Allen–Feldman sums in our DFT code (98 atoms): 359 s on 16 vCPUs (AMD EPYC)."]}